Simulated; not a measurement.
{"formula": "CaNb2O4", "space_group": "Pbcm", "property": "band gap under pressure", "method": {"name": "r²SCAN, from cells of slightly less and more volume with the shape and atoms relaxed, at 0 K", "program": "dft", "known_error": "In our tests of r²SCAN on nine mostly stiff crystals without moments, the gap's dE/d ln V was on average 1.0 eV from the measured one and its dE/dP 7 meV per GPa, though a soft crystal's error per GPa can be many times that."}, "notes": ["The remaining notes are on the crystal's structure and ground state.", "The gap in r²SCAN is typically 20 to 30% too narrow, by our tests."], "values": {"gap_slope_with_pressure_meV_per_GPa": 13.0, "gap_slope_with_log_volume_eV": -2.13, "least_direct_gap_slope_with_log_volume_eV": -1.61, "hydrostatic_bulk_modulus_GPa": 164}, "structure": {"cell": {"a": 5.058, "b": 11.896, "c": 5.844}, "sites": [["Ca", "4d", 0.1914, 0.0038, 0.25], ["Nb", "4c", 0.3441, 0.25, 0], ["Nb", "4d", 0.1596, 0.7463, 0.25], ["O", "4d", 0.4859, 0.8565, 0.25], ["O", "4d", 0.494, 0.6401, 0.25], ["O", "8e", 0.0075, 0.1378, 0.5043]], "relaxed_in": "r²SCAN", "starting_structure": "a measured one from the Crystallography Open Database"}, "ground_state": {"method": "r²SCAN", "program": "dft", "energy_above_hull_meV_per_atom": 0, "band_gap_eV": 1.52, "magnetic_order": "none"}, "notes_on_the_results": {"notes": ["With 2% less and more volume (steps of 0.02 in ln V), and the shape and atoms relaxed, the pressure changes by +3.43 and −3.14 GPa, which is a bulk modulus of 164 GPa. Each 1% of volume changes a by 0.27%, b by 0.44% and c by 0.29%.", "The r²SCAN gap changes by +41 meV when squeezed and by −44 meV when stretched, so dE/d ln V is −2.13 eV and dE/dP is 13.0 meV per GPa.", "The least direct gap changes by +31 meV when squeezed and by −34 meV when stretched, so its dE/d ln V is −1.61 eV and its dE/dP is 9.8 meV per GPa."]}, "run_times": {"this_property": ["r²SCAN relaxation in a fixed cell, 6 runs (28 atoms, 120 k-points): from 15 s (1 step) to 86 s (6 steps) on 16 vCPUs, summing to 4.4 min.", "r²SCAN single point with band energies, 3 runs (28 atoms, 24 k-points): from 8 s (bands at 27 k-points) to 11 s (bands at 38 k-points) on 16 vCPUs (AMD EPYC), summing to 30 s.", "Together these used 78 vCPU-minutes."]}}